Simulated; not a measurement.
{"formula": "BaMg(CO3)2", "space_group": "R-3c", "property": "electric field gradients and quadrupole couplings", "method": {"name": "r²SCAN", "program": "dft", "known_error": "In our tests on 74 crystals, 83 quadrupole couplings of various elements lay typically 10% from the measured ones, and within 25% four times in five, though small ones can be far off."}, "notes": ["The gradients are for atoms at rest. Vzz is the tensor's principal value of largest size. A coupling is the size of eQVzz/h, for the isotope's tabulated quadrupole moment Q (Stone, IAEA, INDC(NDS)-0833, 2021).", "The remaining notes are on the crystal's structure and ground state.", "The gap in r²SCAN is typically 20 to 30% too narrow, by our tests."], "caution": "Some of these results are doubtful; see the notes after them.", "structure": {"cell": {"a": 5.025, "c": 33.489}, "sites": [["Ba", "6a", 0, 0, 0.25], ["Mg", "6b", 0, 0, 0], ["C", "12c", 0, 0, 0.1306], ["O", "36f", 0.0418, 0.4821, 0.2962]], "relaxed_in": "r²SCAN", "starting_structure": "a calculated one from the Materials Project"}, "values": {"sites": {"Ba": {"Vzz_1e21_V_per_m2": 2.77, "asymmetry": 0.0, "isotope": "137Ba", "quadrupole_coupling_size_MHz": 15.8, "highest_NQR_line_MHz": 7.89}, "Mg": {"Vzz_1e21_V_per_m2": 0.163, "asymmetry": 0.0, "Vzz_axis": "along c", "isotope": "25Mg", "quadrupole_coupling_size_MHz": 0.784, "highest_NQR_line_MHz": 0.235}, "C": {"Vzz_1e21_V_per_m2": 3.1, "asymmetry": 0.0}, "O": {"Vzz_1e21_V_per_m2": 12.2, "asymmetry": 1.0, "isotope": "17O", "quadrupole_coupling_size_MHz": 7.57, "highest_NQR_line_MHz": 2.0}}}, "ground_state": {"method": "r²SCAN", "program": "dft", "energy_above_hull_meV_per_atom": 1, "magnetic_order": "none"}, "notes_on_the_results": {"notes": ["Where the asymmetry is near 1, Vzz's sign and axis say little.", "The remaining notes are on the crystal's structure and ground state.", "The crystal's relaxation began in space group C2/c with 20 atoms in the primitive cell, and ended within 0.03 Å of the higher symmetry of space group R-3c."]}, "run_times": {"this_property": ["r²SCAN single point with electric field gradients (20 atoms, 180 k-points): 6 s on 16 vCPUs (AMD EPYC)."]}}